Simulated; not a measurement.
{"formula": "PdInTaO6", "space_group": "P4_2nm", "property": "refractive index and optical absorption", "method": {"name": "r²SCAN by independent particles, moved to HSE06's gap, without excitons, local fields, phonons or spin–orbit coupling", "program": "dft", "known_error": "In our tests on 54 crystals with direct gaps over 1.2 eV, it missed the refractive index measured below the gap by 3% on average, while Abbe numbers were about a quarter too high, and absorption near the edge was often only half the measured."}, "notes": ["The onsets share the error of HSE06's gap. We have no test on such crystals, and in our tests on nine compounds of Pd, Pt or Ir without moments, none an oxide, fluoride or chloride, HSE06 missed the measured gap by 0.3 eV on average, either way.", "The remaining notes are on the crystal's structure and ground state.", "The gap of an oxide of Zn, Cd, In or tetravalent Sn in r²SCAN is often half the real one."], "values": {"refractive_index_at_long_wavelengths": 2.49, "electronic_permittivity": 6.18, "refractive_index_at_589_nm": 2.67, "refractive_index_at_589_nm_by_polarisation": {"across c": 2.62, "along c": 2.79}, "birefringence_at_long_wavelengths": 0.161, "birefringence_at_589_nm": 0.174, "abbe_number": null, "onset_of_direct_absorption_at_1_per_μm_eV": 2.77, "onset_above_band_gap_eV": 0.3, "onset_of_direct_absorption_at_10_per_μm_eV": 3.18, "direct_absorption_at_589_nm_per_μm": 0, "efficiency_of_an_ideal_solar_cell_0.5_μm_thick_by_direct_absorption_percent": 6.8}, "structure": {"cell": {"a": 4.725, "c": 9.458}, "sites": [["Pd", "2a", 0, 0, 0], ["In", "2a", 0, 0, 0.3325], ["Ta", "2a", 0, 0, 0.6628], ["O", "4c", 0.182, 0.182, 0.8305], ["O", "4c", 0.2001, 0.2001, 0.1575], ["O", "4c", 0.2031, 0.2031, 0.5123]], "relaxed_in": "r²SCAN", "starting_structure": "a calculated one from the Alexandria database"}, "ground_state": {"method": "r²SCAN", "program": "dft", "energy_above_hull_meV_per_atom": 87, "magnetic_order": "none"}, "notes_on_the_results": {"notes": ["Every transition is moved up by 1.13 eV, which makes the least direct gap 2.61 eV, as in HSE06. The band gap in HSE06 is 2.46 eV, and without phonons nothing is absorbed between the two.", "The transition across r²SCAN's least direct gap, at Γ, is forbidden or nearly so: its Kane energy 2|p|²/m is under 0.01 eV. The first transition at that point whose mean Kane energy is 1 eV or more lies 2.10 eV higher.", "Some polarisation reaches 1 per μm at 2.72 eV, and at 2.96 eV all of them do, a spread of 0.24 eV. By axis, it is first reached at 2.72 eV across c and 2.96 eV along c.", "Up to 10 eV, the mean ε₂, smoothed by 0.1 eV, has peaks of 6.4 at 3.9 eV and 8.4 at 6.4 eV.", "The mean index rises by 0.1948 from 656 to 486 nm, for an Abbe number of 8.6, which doesn't count, since the crystal absorbs at or near those wavelengths.", "Sunlight (AM1.5G) offers 6.6 mA/cm² above the band gap of 2.46 eV, of which a film 500 nm thick on a mirror, with no reflection at its front, absorbs 3.4 by direct transitions. With only the radiative loss of a perfect absorber with that gap, a film's efficiency would be 6.8%."]}, "run_times": {"this_property": ["HSE06 single point with band energies (18 atoms, 64 k-points, bands at 2 k-points): 39 s on 16 vCPUs (AMD EPYC).", "r²SCAN single point with independent-particle optics (18 atoms, 72 k-points, 149 bands, k·p interpolation between the k-points): 84 s on 4 vCPUs (Intel Xeon).", "r²SCAN single point with independent-particle optics (18 atoms, 72 k-points, 1 k-point for the optics, 43 empty bands): 18 s on 4 vCPUs (AMD EPYC).", "Together these used 17 vCPU-minutes."]}}